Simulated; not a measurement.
{"step": "Al(N(CH3)2)3Cl* → Al(N(CH3)2)2Cl* + N(CH3)2*", "face": "Al₃Ta(110)", "about": "Part of a network of reactions for the thermal atomic layer deposition of Al3Ta on itself. The slab was cut from the crystal at rev-vdW-DF2's lattice (a = 3.846, c = 8.550 Å), and is 8.1 Å thick, with its lowest 57% of atoms held and Al outermost. In rev-vdW-DF2 it had the lowest surface energy of 23 endings of 9 low-index faces that aren't polar, each in its smallest cell, at chemical potentials midway between those of the film's equilibria with its two neighbouring solids. In rev-vdW-DF2's tests of this slab with Cl, CO and an adatom, a finer k-mesh than the energies' moved an energy of adsorption by up to 0.01 eV (0.7%), a wider cell (where the site was the same) by 0.01 eV (0.6%), and more held layers by 0.04 eV (2.3%), where the percentages are of those energies' mean size.", "method": "Plane-wave PAW DFT in our DFT code. rev-vdW-DF2 made the structures and vibrations, from starts that learned potentials proposed, and r²SCAN+rVV10, optB88-vdW and RPBE are single points on those structures. optB88-vdW is close kin to rev-vdW-DF2, so their agreement shows little, and RPBE has no dispersion, so it binds large fragments too weakly. A star marks what is adsorbed. Each fragment is alone in its cell on a clean face, where a film that grows is crowded and rough. Energies are electronic, with no zero-point energy unless they say so. The slab is Al88Ta24, with its lowest 64 atoms held, in a cell of 1.86 nm² by 27.5 Å, with a dipole correction. Its k-mesh is 2×2 shifted for structures and 3×3 shifted for energies, which are extrapolated from a Gaussian smearing of 0.2 eV. Each energy had a search for lower electronic states. rev-vdW-DF2's also tested for a magnet, and the other methods have spin only where it found one. Wavenumbers are with the slab held still, so by the reduced mass the stretch of a bond to one of its atoms is too low, by up to about half where that atom is much the lighter. Reactants and products are each at their lowest found, and apart, from runs that aren't among those timed here. Atoms count as bonded within 1.22 times the sum of their covalent radii plus 0.1 Å, and hollows of different stacking aren't told apart.", "search": "The learned potential PET-MAD began 18 scans and 40 guesses with the bonds half made, and refined the lowest, which it also tried at 24 other places. Another learned potential climbed from 32 copies of the lowest tops. DFT tried 2 of the lowest paths, and a lower one may exist. Moves between sites and conformers are taken to be faster than the step. One calculator jumped between all these structures, which is the likely cause of any warning on its trajectory's energy.", "known_errors": ["Against 15 barriers of small molecules on Ru, Rh, Ir and NiAl, derived from measurements (three are those of functionals that match molecular beams, one of them RPBE), the mean absolute error was 0.41 eV (46% of the mean size) in rev-vdW-DF2, 0.50 (55%) in r²SCAN+rVV10, 0.35 (39%) in optB88-vdW and 0.16 (18%) in RPBE. On average rev-vdW-DF2 put the 7 from the gas 0.56 eV (77%) too low, the 5 splittings on the surface 0.29 eV (31%) too low and the 3 recombinations 0.28 eV (22%) too high. In rev-vdW-DF2, 29 differences between them of over 0.2 eV (0.87 on average) were 58% off, and 86% had the right sign. So rev-vdW-DF2 missed our pass mark (0.2 eV and 25%, with differences under 50% off and 85% right in sign). RPBE met it. Trends between faces are barely tested. No measured case had a halogen, a precursor or a large ligand, or was on Mo or a silicide.", "In all 26 whole reactions that were checked against tabulated enthalpies (of metal halides, carbonyls and RuO₄), all four methods put the way from the gaseous precursor to the film too far uphill, by a mean 1.6 to 1.9 eV a molecule (47% to 57% of the mean size). Their spread doesn't show this error, and how it's shared among the steps is unknown.", "A random 162 steps were searched again on PET-MAD alone, about three times as hard and from another seed. In rev-vdW-DF2 its top was over 0.1 eV lower (about 14% of a typical barrier) in 24, and that much higher in 11. Only 10 of the lower ones were converged saddles that lead to the products, and those were at most 0.5 eV lower.", "As a test of the program alone, VASP made r²SCAN+rVV10 single points on the same structures for 1099 steps of smaller fragments without spin. Its barriers differed from our DFT code's by a mean 0.004 eV (0.6% of their mean size), and by at most 0.03."], "outcome": "The top is a saddle that was converged on DFT's forces, with a negative curvature along its mode. DFT relaxations from its two sides gave the structures before and after it. Those could stop at 0.05 eV/Å, so either may be a shelf and no true minimum.", "top_above_the_reactants_eV": {"rev-vdW-DF2": 0.3, "r²SCAN+rVV10": 0.31, "optB88-vdW": 0.34, "RPBE": 0.29, "range": "0.05 eV, 16% of their mean size (0.04 eV without RPBE)"}, "reaction_energy_eV": {"rev-vdW-DF2": -1.0, "r²SCAN+rVV10": -1.05, "optB88-vdW": -0.92, "RPBE": -1.22, "range": "0.30 eV, 29% of their mean size (0.13 eV without RPBE)", "signs": "agree"}, "rates": {"about": "By transition-state theory, at kT/h over the highest in free energy of the top and the two sides, with no tunnelling, diffusion or count of equivalent paths. Where two fragments meet, a constant is per site, and is to be multiplied by both coverages. The adsorbate's atoms vibrate harmonically on a rigid slab, with imaginary modes and those under 50 cm⁻¹ raised to that, which understates the entropy of what is loosely bound.", "°C": [200, 300, 400], "forward": {"rev-vdW-DF2_zero_point_change_to_the_top_eV": -0.06, "rev-vdW-DF2_prefactor_over_the_top_at_300_°C_per_s": "5.5e+12", "log10_rate_constant_per_s": {"rev-vdW-DF2": [10.2, 10.7, 11.0], "r²SCAN+rVV10": [10.0, 10.5, 10.9], "optB88-vdW": [9.8, 10.3, 10.7], "RPBE": [10.3, 10.7, 11.1], "range": [0.5, 0.4, 0.4], "range_without_RPBE": [0.4, 0.4, 0.3]}}, "backward": {"rev-vdW-DF2_zero_point_change_to_the_top_eV": -0.02, "rev-vdW-DF2_prefactor_over_the_top_at_300_°C_per_s": "1.9e+12", "log10_rate_constant_per_s": {"rev-vdW-DF2": [-1.2, 1.1, 2.8], "r²SCAN+rVV10": [-2.0, 0.5, 2.2], "optB88-vdW": [-0.8, 1.5, 3.1], "RPBE": [-3.6, -0.8, 1.1], "range": [2.8, 2.3, 2.0], "range_without_RPBE": [1.2, 1.0, 0.9]}}}, "in_rev-vdW-DF2": {"apart": {"Al(N(CH3)2)3Cl*": "Al to 1 Al; N to 1 Al (×3)", "Al(N(CH3)2)2Cl*": "Al to 4 Al and 1 Ta; N to 1 Al (×2)", "N(CH3)2*": "N to 2 Al"}, "along_the_path": {"before": {"eV_against_the_top_on_the_structures_mesh": -0.3, "parting_Al1–N6_Å": 2.06, "bonded": "Al to 1 Al; N to 1 Al (×3)"}, "top": {"eV_against_the_top_on_the_structures_mesh": 0.0, "parting_Al1–N6_Å": 2.94, "bonded": "Al to 2 Al and 1 Ta; N to 1 Al (×3)"}, "after": {"eV_against_the_top_on_the_structures_mesh": -0.04, "parting_Al1–N6_Å": 3.58, "bonded": "Al to 2 Al and 1 Ta; N to 1 Al (×3)"}}, "at_the_top": {"bonds_to_the_slab_Å": {"Al1–Al(s)": [2.85, 2.88], "Al1–Ta(s)": [3.19], "N6–Al(s)": [1.89], "N15–Al(s)": [1.99], "N24–Al(s)": [2.0]}, "own_bonds_Å": {"C2–N6": 1.46, "N6–C7": 1.46, "Al1–N15": 2.01, "C11–N15": 1.48, "N15–C16": 1.48, "Al1–N24": 1.98, "C20–N24": 1.48, "N24–C25": 1.48, "Al1–Cl29": 2.21}, "bader_charge_e": -1.64, "bader_charges_e": {"Al1": 1.79, "C2": 0.33, "N6": -1.35, "C7": 0.33, "C11": 0.27, "N15": -1.5, "C16": 0.3, "C20": 0.28, "N24": -1.51, "C25": 0.3, "Cl29": -0.81}, "work_function_eV": {"clean": 4.01, "with_it": 4.03}, "d_band_centre_of_the_bonded_atoms_when_clean_eV": 0.47, "largest_move_of_a_slab_atom_Å": 0.24, "wavenumbers_cm-1": "34i 65 72 78 85 127 136 147 162 174 179 194 203 209 210 228 240 244 252 267 298 303 317 322 344 362 377 408 471 495 504 516 526 883 893 910 1010 1019 1028 1060 1065 1069 1083 1093 1099 1119 1129 1133 1196 1197 1203 1371 1375 1379 1381 1397 1400 1403 1406 1410 1420 1423 1426 1431 1438 1443 1448 1457 1463 2801 2832 2839 2843 2847 2906 2907 2909 2936 2940 2946 2951 2965 2969 2981 3010 3029 3049", "structure_Å": "Al1 0.00 0.00 2.00; C2 3.66 0.89 2.94; H3 3.31 0.70 3.97; H4 4.05 -0.07 2.54; H5 4.52 1.59 2.99; N6 2.58 1.41 2.11; C7 2.17 2.70 2.66; H8 1.20 3.03 2.23; H9 2.90 3.50 2.44; H10 2.01 2.64 3.75; C11 -2.35 1.47 2.46; H12 -3.42 1.68 2.28; H13 -2.14 1.62 3.53; H14 -1.75 2.20 1.89; N15 -2.01 0.08 2.07; C16 -2.82 -0.80 2.93; H17 -2.45 -0.80 3.97; H18 -3.87 -0.45 2.93; H19 -2.83 -1.83 2.55; C20 1.84 -2.04 2.52; H21 2.20 -3.08 2.41; H22 2.48 -1.39 1.92; H23 1.94 -1.75 3.58; N24 0.43 -1.93 2.09; C25 -0.35 -2.87 2.92; H26 -1.36 -3.02 2.50; H27 -0.42 -2.52 3.96; H28 0.15 -3.86 2.91; Cl29 0.27 0.52 4.13; Ta(s) 0.26 0.43 -1.15; Al(s) 0.11 -2.14 0.13; Al(s) -2.17 -0.33 0.13; Al(s) 2.67 1.25 0.24"}}, "notes": ["Whatever has over nine atoms other than H is in a wider cell than the rest. Each energy is taken against its own cell's clean slab."], "run_times": ["a search for a fragment's poses with the learned potential PET-MAD (141 atoms): 1,341 s on 16 vCPUs (Intel Xeon).", "a search for a step's saddles with the learned potential PET-MAD (141 atoms): 1,564 s on 16 vCPUs (AMD EPYC).", "rev-vdW-DF2 search for a saddle and its ends in our DFT code, with the learned potential PET-MAD choosing the steps (141 atoms): 1,686 s on 16 vCPUs (Intel Xeon).", "rev-vdW-DF2 relaxation of a slab in our DFT code (112 atoms): 74 s on 16 vCPUs (AMD EPYC).", "rev-vdW-DF2 single point on a slab in our DFT code, with a search for lower electronic states, 2 runs (112 atoms): 42 to 577 s each on 16 vCPUs (AMD EPYC).", "r²SCAN+rVV10 single point on a slab in our DFT code, with a search for lower electronic states, 2 runs (112 to 141 atoms): 257 to 280 s each on 16 vCPUs (AMD EPYC).", "optB88-vdW single point on a slab in our DFT code, with a search for lower electronic states, 2 runs (112 to 141 atoms): 103 to 162 s each on 16 vCPUs (AMD EPYC, Intel Xeon).", "RPBE single point on a slab in our DFT code, with a search for lower electronic states, 2 runs (112 to 141 atoms): 89 to 148 s each on 16 vCPUs (Intel Xeon).", "searches for saddles and their ends with a learned potential, and not DFT (141 atoms): 19 s on one shared H100.", "a run of our DFT code that needed more memory (141 atoms): 232 s on 16 vCPUs (AMD EPYC).", "rev-vdW-DF2 single point on a slab in our DFT code, with a search for lower electronic states (141 atoms): 1,191 s on 32 vCPUs (Intel Xeon).", "rev-vdW-DF2 force constants of an adsorbate by finite differences in our DFT code, 5 runs (141 atoms): 975 to 3,072 s each on 16 vCPUs (AMD EPYC, Intel Xeon)."]}